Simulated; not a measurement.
{"formula": "Ca3Mg3Ga8", "space_group": "Immm", "property": "plasma frequency and Fermi velocity", "method": {"name": "r²SCAN", "program": "The DFT code and BoltzTraP2 26.3.1", "known_error": "In our tests on 28 metals, its plasma frequencies missed the measured ones by 13% in the median and were mostly too high, most of all in the magnets Fe and FeSn, at 1.7 and 2.6 times the measured."}, "notes": ["BoltzTraP2 interpolated the bands from 6336 irreducible k-points. The sums over the Fermi surface are at 300 K, without spin–orbit coupling. The plasma frequency is Drude's, unscreened. All electrons are taken to have one mean free path λ, which isn't calculated. Correlations that make electrons heavier are left out."], "structure": {"cell": {"a": 4.342, "b": 9.833, "c": 13.477}, "sites": [["Ca", "2a", 0, 0, 0], ["Ca", "4i", 0, 0, 0.2984], ["Mg", "2d", 0.5, 0, 0.5], ["Mg", "4h", 0, 0.2075, 0.5], ["Ga", "8l", 0, 0.2745, 0.1472], ["Ga", "8l", 0, 0.37, 0.3354]], "relaxed_in": "r²SCAN", "starting_structure": "a calculated one from the Alexandria database"}, "values": {"plasma_frequency_eV": 4.15, "rms_fermi_velocity_1e5_m_per_s": 6.86, "resistivity_times_mean_free_path_1e-16_ohm_m2": 21.5, "lowest_plasma_frequency_eV": 2.93, "highest_plasma_frequency_eV": 5.06, "resistivity_times_mean_free_path_along_best_axis_1e-16_ohm_m2": 16.1, "resistivity_times_mean_free_path_along_worst_axis_1e-16_ohm_m2": 36.4}, "ground_state": {"method": "r²SCAN", "program": "dft", "energy_above_hull_meV_per_atom": 17, "magnetic_order": "none"}, "notes_on_the_results": {"notes": ["The plasma frequency is 5.06 eV along c, 4.17 along a and 2.93 along b, with a root mean square of 4.15. On their own k-mesh, these sums have 0.29 states per eV and atom at the Fermi level.", "The resistivity times λ is 16.1 × 10⁻¹⁶ Ω m² along c, 20.0 along a and 36.4 along b, with a harmonic mean of 21.5."]}, "run_times": {"this_property": ["r²SCAN single point with band energies, 13 runs (14 atoms, 160 k-points): from 12 s (bands at 54 k-points) to 2.0 min (bands at 2,112 k-points) on 16 vCPUs (AMD EPYC), summing to 11 min.", "BoltzTraP2, band interpolation and Boltzmann transport, 5 runs (14 atoms, 6 bands): from 4 s (54 irreducible k-points) to 27 s (2,349 irreducible k-points) on 4 vCPUs (Intel Xeon), summing to 48 s.", "BoltzTraP2, band interpolation and Boltzmann transport (14 atoms, 6 bands, 6,336 irreducible k-points): 5.5 min on 32 vCPUs (AMD EPYC).", "Together these used 5.9 vCPU-hours."]}}